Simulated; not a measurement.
{"material": "amorphous In₀.₆Ti₀.₄O₁.₇ on GaN", "family": "amorphous insulators on GaN and silicon carbide", "design": {"channel": "GaN", "host": "In", "guest": "Ti", "share": 0.4, "nitrogen": 0}, "what": "one periodic stack of amorphous In₀.₆Ti₀.₄O₁.₇ and GaN(0001), with two interfaces", "formula": "Ga120In26Ti17H18N120O82", "method": "Quenched from the melt with the learned potential PET-MAD, and partly relaxed in r²SCAN with the channel's inner planes held. The barriers use this stack's line-up, HSE06 edges for the channel, and dielectric-dependent PBE0 edges for the vibrating glass. The channel is two mirrored halves, whose backs are capped with hydrogen and face each other across a gap.", "check_against_measurements": {"summary": "Barriers for holes were compared with 18 photoemission values from three groups, mostly of simple oxides on GaN. A change of insulator within one group's values was 0.63 eV off, against 1.03 eV for predicting no change, but among the metal oxides alone it was hardly better than predicting no change. Barriers for electrons failed the same check (1.6 eV off, no better than no change), and oxynitrides, the interface's own dipole and the other properties are unchecked.", "properties": {"barrier for holes": {"bar": "missed, with an error in a change of 0.63 eV, where 0.5 was allowed and predicting no change gives 1.03", "least_change_taken_as_resolved": "0.65 eV"}}, "failed": {"barrier for electrons": "an error in a change of 1.63 eV, against a bar of 0.50 and 1.60 for predicting no change"}}, "known_limit": "Against 12 measured cases on GaN and SiC, ten of this method's conduction edges were within about 0.8 eV, as often high as low. MgO's was about 3 eV too low, and that of an oxide of Al and Ti 1.5 eV too high. So a change in the barrier for electrons between insulators was no better than predicting none.", "caveats": ["By our own rule, a cell is partly crystallised if its cations' strongest Bragg peak is over half a perfect crystal's. Glassy ones have 0.15 to 0.4 of it, and some lie between.", "The hybrid's gaps of these glasses can miss those of real films by about 2 eV either way. Silica's is 9.9 eV against a measured 8.9 (Afanas'ev and Stesmans, 2000), and MgO's barriers on GaN are 2.3 eV for holes and 0.1 for electrons, against a measured 1.2 and 2.8 (Supardan and colleagues, 2019)."], "quench_ps": 13.8, "partly_crystallised": false, "strongest_bragg_peak_of_the_cations": 0.294, "barriers_ev": {"electrons": 0.031, "holes": 0.899}, "r2scan_gap_at_one_k_point_ev": 2.338, "largest_force_left_ev_angstrom": 0.083, "structure_from_learned_potential": {"lattice_angstrom": [[9.567, 5.524, 0.0], [-9.567, 5.524, 0.0], [0.0, 0.0, 46.78]], "sites_fractional": [["Ga", 0.9957, 0.499, 0.5988], ["Ga", 0.1637, 0.829, 0.5978], ["Ga", 0.9945, 0.9962, 0.6007], ["Ga", 0.1637, 0.3319, 0.5989], ["Ga", 0.3283, 0.6611, 0.6014], ["Ga", 0.3297, 0.1646, 0.5991], ["Ga", 0.5021, 0.499, 0.6007], ["Ga", 0.6604, 0.8292, 0.6018], ["Ga", 0.4983, 0.995, 0.5998], ["Ga", 0.6613, 0.3279, 0.5989], ["Ga", 0.83, 0.6645, 0.5976], ["Ga", 0.8285, 0.166, 0.5991], ["N", 0.1647, 0.663, 0.5853], ["N", 0.3331, 0.9989, 0.5862], ["N", 0.1612, 0.1631, 0.5863], ["N", 0.3335, 0.497, 0.5867], ["N", 0.4939, 0.8275, 0.5866], ["N", 0.4967, 0.3308, 0.5857], ["N", 0.663, 0.6665, 0.5861], ["N", 0.8273, 0.9968, 0.5871], ["N", 0.662, 0.1623, 0.5855], ["N", 0.8281, 0.4954, 0.5854], ["N", 0.9975, 0.833, 0.5855], ["N", 0.9968, 0.3311, 0.5858], ["Ga", 0.1672, 0.6661, 0.5441], ["Ga", 0.3339, 0.0002, 0.5444], ["Ga", 0.1657, 0.1659, 0.5445], ["Ga", 0.3339, 0.5002, 0.5448], ["Ga", 0.4991, 0.8322, 0.5449], ["Ga", 0.4996, 0.3334, 0.5442], ["Ga", 0.6655, 0.6669, 0.5445], ["Ga", 0.8322, 0.999, 0.545], ["Ga", 0.666, 0.1659, 0.544], ["Ga", 0.8328, 0.4992, 0.544], ["Ga", 0.9999, 0.8339, 0.5441], ["Ga", 0.9997, 0.333, 0.5442], ["N", 0.0, 0.5, 0.5306], ["N", 0.1667, 0.8333, 0.5306], ["N", 0.0, 0.0, 0.5306], ["N", 0.1667, 0.3333, 0.5306], ["N", 0.3333, 0.6667, 0.5306], ["N", 0.3333, 0.1667, 0.5306], ["N", 0.5, 0.5, 0.5306], ["N", 0.6667, 0.8333, 0.5306], ["N", 0.5, 0.0, 0.5306], ["N", 0.6667, 0.3333, 0.5306], ["N", 0.8333, 0.6667, 0.5306], ["N", 0.8333, 0.1667, 0.5306], ["Ga", 0.0, 0.5, 0.4887], ["Ga", 0.1667, 0.8333, 0.4887], ["Ga", 0.0, 0.0, 0.4887], ["Ga", 0.1667, 0.3333, 0.4887], ["Ga", 0.3333, 0.6667, 0.4887], ["Ga", 0.3333, 0.1667, 0.4887], ["Ga", 0.5, 0.5, 0.4887], ["Ga", 0.6667, 0.8333, 0.4887], ["Ga", 0.5, 0.0, 0.4887], ["Ga", 0.6667, 0.3333, 0.4887], ["Ga", 0.8333, 0.6667, 0.4887], ["Ga", 0.8333, 0.1667, 0.4887], ["N", 0.1667, 0.6667, 0.4751], ["N", 0.3333, 1.0, 0.4751], ["N", 0.1667, 0.1667, 0.4751], ["N", 0.3333, 0.5, 0.4751], ["N", 0.5, 0.8333, 0.4751], ["N", 0.5, 0.3333, 0.4751], ["N", 0.6667, 0.6667, 0.4751], ["N", 0.8333, 1.0, 0.4751], ["N", 0.6667, 0.1667, 0.4751], ["N", 0.8333, 0.5, 0.4751], ["N", 0.0, 0.8333, 0.4751], ["N", 1.0, 0.3333, 0.4751], ["Ga", 0.1667, 0.6667, 0.4332], ["Ga", 0.3333, 1.0, 0.4332], ["Ga", 0.1667, 0.1667, 0.4332], ["Ga", 0.3333, 0.5, 0.4332], ["Ga", 0.5, 0.8333, 0.4332], ["Ga", 0.5, 0.3333, 0.4332], ["Ga", 0.6667, 0.6667, 0.4332], ["Ga", 0.8333, 1.0, 0.4332], ["Ga", 0.6667, 0.1667, 0.4332], ["Ga", 0.8333, 0.5, 0.4332], ["Ga", 0.0, 0.8333, 0.4332], ["Ga", 1.0, 0.3333, 0.4332], ["N", 0.0, 0.5, 0.4195], ["N", 0.1667, 0.8333, 0.4195], ["N", 0.0, 0.0, 0.4195], ["N", 0.1667, 0.3333, 0.4195], ["N", 0.3333, 0.6667, 0.4195], ["N", 0.3333, 0.1667, 0.4195], ["N", 0.5, 0.5, 0.4195], ["N", 0.6667, 0.8333, 0.4195], ["N", 0.5, 0.0, 0.4195], ["N", 0.6667, 0.3333, 0.4195], ["N", 0.8333, 0.6667, 0.4195], ["N", 0.8333, 0.1667, 0.4195], ["Ga", 0.0, 0.5, 0.3777], ["Ga", 0.1667, 0.8333, 0.3777], ["Ga", 0.0, 0.0, 0.3777], ["Ga", 0.1667, 0.3333, 0.3777], ["Ga", 0.3333, 0.6667, 0.3777], ["Ga", 0.3333, 0.1667, 0.3777], ["Ga", 0.5, 0.5, 0.3777], ["Ga", 0.6667, 0.8333, 0.3777], ["Ga", 0.5, 0.0, 0.3777], ["Ga", 0.6667, 0.3333, 0.3777], ["Ga", 0.8333, 0.6667, 0.3777], ["Ga", 0.8333, 0.1667, 0.3777], ["N", 0.1667, 0.6667, 0.364], ["N", 0.3333, 1.0, 0.364], ["N", 0.1667, 0.1667, 0.364], ["N", 0.3333, 0.5, 0.364], ["N", 0.5, 0.8333, 0.364], ["N", 0.5, 0.3333, 0.364], ["N", 0.6667, 0.6667, 0.364], ["N", 0.8333, 1.0, 0.364], ["N", 0.6667, 0.1667, 0.364], ["N", 0.8333, 0.5, 0.364], ["N", 0.0, 0.8333, 0.364], ["N", 1.0, 0.3333, 0.364], ["H", 0.3333, 1.0, 0.3422], ["H", 0.1667, 0.1667, 0.3422], ["H", 0.3333, 0.5, 0.3422], ["H", 0.5, 0.8333, 0.3422], ["H", 0.6667, 0.6667, 0.3422], ["H", 0.6667, 0.1667, 0.3422], ["H", 0.8333, 0.5, 0.3422], ["H", 0.0, 0.8333, 0.3422], ["H", 1.0, 0.3333, 0.3422], ["Ga", 0.0022, 0.5035, 0.9998], ["Ga", 0.1711, 0.8343, 0.9985], ["Ga", 0.0008, 0.9996, 0.0013], ["Ga", 0.1716, 0.3381, 0.001], ["Ga", 0.3356, 0.6726, 0.0012], ["Ga", 0.3366, 0.1684, 0.0], ["Ga", 0.5077, 0.5017, 0.0016], ["Ga", 0.6708, 0.8365, 0.0003], ["Ga", 0.5026, 0.0013, 0.0001], ["Ga", 0.6695, 0.3356, 0.9991], ["Ga", 0.8366, 0.6675, 0.9999], ["Ga", 0.837, 0.1694, 0.9992], ["N", 0.1679, 0.6681, 0.0143], ["N", 0.3352, 0.0009, 0.0134], ["N", 0.1694, 0.1687, 0.0137], ["N", 0.3398, 0.5055, 0.0137], ["N", 0.5044, 0.8368, 0.0142], ["N", 0.5028, 0.3331, 0.0141], ["N", 0.6723, 0.6706, 0.0142], ["N", 0.8363, 0.0039, 0.0143], ["N", 0.6688, 0.1689, 0.0132], ["N", 0.8334, 0.5007, 0.0139], ["N", 0.004, 0.8328, 0.0134], ["N", 0.0033, 0.3363, 0.0133], ["Ga", 0.1664, 0.6669, 0.0555], ["Ga", 0.3333, 0.9997, 0.0551], ["Ga", 0.1672, 0.1669, 0.0554], ["Ga", 0.3343, 0.5009, 0.0555], ["Ga", 0.5009, 0.8341, 0.0556], ["Ga", 0.5006, 0.3329, 0.0556], ["Ga", 0.668, 0.6677, 0.0556], ["Ga", 0.8337, 0.0009, 0.0555], ["Ga", 0.667, 0.1672, 0.055], ["Ga", 0.8331, 0.4999, 0.0553], ["Ga", 0.0008, 0.8328, 0.0552], ["Ga", 0.0001, 0.3337, 0.0551], ["N", 0.0, 0.5, 0.0692], ["N", 0.1667, 0.8333, 0.0692], ["N", 0.0, 0.0, 0.0692], ["N", 0.1667, 0.3333, 0.0692], ["N", 0.3333, 0.6667, 0.0692], ["N", 0.3333, 0.1667, 0.0692], ["N", 0.5, 0.5, 0.0692], ["N", 0.6667, 0.8333, 0.0692], ["N", 0.5, 0.0, 0.0692], ["N", 0.6667, 0.3333, 0.0692], ["N", 0.8333, 0.6667, 0.0692], ["N", 0.8333, 0.1667, 0.0692], ["Ga", 0.0, 0.5, 0.111], ["Ga", 0.1667, 0.8333, 0.111], ["Ga", 0.0, 0.0, 0.111], ["Ga", 0.1667, 0.3333, 0.111], ["Ga", 0.3333, 0.6667, 0.111], ["Ga", 0.3333, 0.1667, 0.111], ["Ga", 0.5, 0.5, 0.111], ["Ga", 0.6667, 0.8333, 0.111], ["Ga", 0.5, 0.0, 0.111], ["Ga", 0.6667, 0.3333, 0.111], ["Ga", 0.8333, 0.6667, 0.111], ["Ga", 0.8333, 0.1667, 0.111], ["N", 0.1667, 0.6667, 0.1247], ["N", 0.3333, 1.0, 0.1247], ["N", 0.1667, 0.1667, 0.1247], ["N", 0.3333, 0.5, 0.1247], ["N", 0.5, 0.8333, 0.1247], ["N", 0.5, 0.3333, 0.1247], ["N", 0.6667, 0.6667, 0.1247], ["N", 0.8333, 1.0, 0.1247], ["N", 0.6667, 0.1667, 0.1247], ["N", 0.8333, 0.5, 0.1247], ["N", 0.0, 0.8333, 0.1247], ["N", 1.0, 0.3333, 0.1247], ["Ga", 0.1667, 0.6667, 0.1666], ["Ga", 0.3333, 1.0, 0.1666], ["Ga", 0.1667, 0.1667, 0.1666], ["Ga", 0.3333, 0.5, 0.1666], ["Ga", 0.5, 0.8333, 0.1666], ["Ga", 0.5, 0.3333, 0.1666], ["Ga", 0.6667, 0.6667, 0.1666], ["Ga", 0.8333, 1.0, 0.1666], ["Ga", 0.6667, 0.1667, 0.1666], ["Ga", 0.8333, 0.5, 0.1666], ["Ga", 0.0, 0.8333, 0.1666], ["Ga", 1.0, 0.3333, 0.1666], ["N", 0.0, 0.5, 0.1802], ["N", 0.1667, 0.8333, 0.1802], ["N", 0.0, 0.0, 0.1802], ["N", 0.1667, 0.3333, 0.1802], ["N", 0.3333, 0.6667, 0.1802], ["N", 0.3333, 0.1667, 0.1802], ["N", 0.5, 0.5, 0.1802], ["N", 0.6667, 0.8333, 0.1802], ["N", 0.5, 0.0, 0.1802], ["N", 0.6667, 0.3333, 0.1802], ["N", 0.8333, 0.6667, 0.1802], ["N", 0.8333, 0.1667, 0.1802], ["Ga", 0.0, 0.5, 0.2221], ["Ga", 0.1667, 0.8333, 0.2221], ["Ga", 0.0, 0.0, 0.2221], ["Ga", 0.1667, 0.3333, 0.2221], ["Ga", 0.3333, 0.6667, 0.2221], ["Ga", 0.3333, 0.1667, 0.2221], ["Ga", 0.5, 0.5, 0.2221], ["Ga", 0.6667, 0.8333, 0.2221], ["Ga", 0.5, 0.0, 0.2221], ["Ga", 0.6667, 0.3333, 0.2221], ["Ga", 0.8333, 0.6667, 0.2221], ["Ga", 0.8333, 0.1667, 0.2221], ["N", 0.1667, 0.6667, 0.2358], ["N", 0.3333, 1.0, 0.2358], ["N", 0.1667, 0.1667, 0.2358], ["N", 0.3333, 0.5, 0.2358], ["N", 0.5, 0.8333, 0.2358], ["N", 0.5, 0.3333, 0.2358], ["N", 0.6667, 0.6667, 0.2358], ["N", 0.8333, 1.0, 0.2358], ["N", 0.6667, 0.1667, 0.2358], ["N", 0.8333, 0.5, 0.2358], ["N", 0.0, 0.8333, 0.2358], ["N", 1.0, 0.3333, 0.2358], ["H", 0.3333, 1.0, 0.2576], ["H", 0.1667, 0.1667, 0.2576], ["H", 0.3333, 0.5, 0.2576], ["H", 0.5, 0.8333, 0.2576], ["H", 0.6667, 0.6667, 0.2576], ["H", 0.6667, 0.1667, 0.2576], ["H", 0.8333, 0.5, 0.2576], ["H", 0.0, 0.8333, 0.2576], ["H", 1.0, 0.3333, 0.2576], ["In", 0.1607, 0.1641, 0.9427], ["In", 0.3246, 0.7817, 0.8279], ["O", 0.4767, 0.6995, 0.6998], ["O", 0.6756, 0.0183, 0.6826], ["O", 0.6001, 0.1753, 0.7948], ["O", 0.8565, 0.4834, 0.7436], ["O", 0.5983, 0.4709, 0.7003], ["O", 0.1108, 0.4958, 0.8556], ["O", 0.5408, 0.3654, 0.9102], ["O", 0.943, 0.0083, 0.8472], ["In", 0.758, 0.273, 0.7304], ["In", 0.3676, 0.5282, 0.9444], ["O", 0.7008, 0.7573, 0.8028], ["O", 0.8533, 0.9874, 0.9088], ["O", 0.5236, 0.8319, 0.8128], ["O", 0.0466, 0.3574, 0.6863], ["O", 0.8054, 0.4879, 0.8408], ["O", 0.199, 0.3489, 0.9617], ["O", 0.5165, 0.4813, 0.64], ["Ti", 0.1698, 0.5294, 0.8906], ["O", 0.1386, 0.6652, 0.7906], ["In", 0.5942, 0.0618, 0.8744], ["O", 0.3938, 0.5118, 0.8047], ["O", 0.6546, 0.6539, 0.9134], ["O", 0.7812, 0.0323, 0.7865], ["O", 0.7583, 0.3078, 0.6881], ["Ti", 0.1377, 0.5169, 0.6594], ["O", 0.6224, 0.8166, 0.6406], ["O", 0.1926, 0.707, 0.9077], ["Ti", 0.5145, 0.5493, 0.7186], ["In", 0.8511, 0.3439, 0.9342], ["O", 0.3176, 0.1595, 0.6388], ["O", 0.1607, 0.8286, 0.6367], ["O", 0.2836, 0.0422, 0.7419], ["O", 0.6862, 0.8459, 0.9614], ["O", 0.004, 0.9924, 0.9623], ["In", 0.9922, 0.8168, 0.66], ["O", 0.8209, 0.5154, 0.9137], ["O", 0.3049, 0.6329, 0.6405], ["O", 0.1697, 0.0308, 0.8587], ["Ti", 0.0072, 0.0127, 0.8852], ["O", 0.936, 0.2723, 0.7461], ["O", 0.504, 0.9953, 0.6403], ["O", 0.9152, 0.9776, 0.7495], ["O", 0.8729, 0.6517, 0.6901], ["Ti", 0.5263, 0.7012, 0.8835], ["O", 0.8352, 0.6664, 0.9595], ["O", 0.3199, 0.8229, 0.7411], ["In", 0.0954, 0.0136, 0.7241], ["O", 0.164, 0.6313, 0.69], ["O", 0.4948, 0.8299, 0.9146], ["O", 0.8278, 0.6631, 0.6364], ["In", 0.3342, 0.3332, 0.6587], ["O", 0.1884, 0.8199, 0.9595], ["O", 0.5756, 0.0905, 0.7388], ["Ti", 0.9566, 0.1416, 0.7692], ["O", 0.3476, 0.546, 0.9022], ["Ti", 0.311, 0.6999, 0.7139], ["In", 0.1778, 0.856, 0.7712], ["In", 0.0105, 0.5696, 0.8288], ["O", 0.665, 0.3423, 0.9592], ["O", 0.7118, 0.6827, 0.7388], ["In", 0.429, 0.1198, 0.8229], ["O", 0.0174, 0.859, 0.9056], ["O", 0.9408, 0.3936, 0.8011], ["O", 0.8177, 0.1745, 0.639], ["In", 0.0146, 0.6751, 0.934], ["O", 0.4456, 0.457, 0.7497], ["O", 0.3231, 0.4137, 0.6977], ["Ti", 0.6682, 0.172, 0.6627], ["Ti", 0.5403, 0.855, 0.6692], ["O", 0.3587, 0.9886, 0.9138], ["O", 0.0065, 0.7847, 0.7415], ["O", 0.3025, 0.1968, 0.8113], ["O", 0.3369, 0.1705, 0.9604], ["O", 0.1574, 0.3314, 0.6393], ["In", 0.7009, 0.4932, 0.662], ["In", 0.8403, 0.8334, 0.9362], ["O", 0.1508, 0.938, 0.6886], ["Ti", 0.3532, 0.8381, 0.9359], ["In", 0.551, 0.9751, 0.7777], ["In", 0.7505, 0.9575, 0.83], ["O", 0.5261, 0.5056, 0.9621], ["O", 0.0673, 0.1862, 0.8003], ["In", 0.4965, 0.1764, 0.9347], ["O", 0.4034, 0.9635, 0.8552], ["O", 0.2034, 0.5163, 0.7362], ["In", 0.7549, 0.2908, 0.8232], ["O", 0.9865, 0.5098, 0.9613], ["O", 0.0004, 0.5014, 0.638], ["Ti", 0.5211, 0.6526, 0.823], ["O", 0.5872, 0.8312, 0.754], ["O", 0.1354, 0.172, 0.9006], ["O", 0.4778, 0.1319, 0.6886], ["O", 0.3429, 0.6856, 0.9617], ["In", 0.6498, 0.4509, 0.8698], ["O", 0.0331, 0.4051, 0.9111], ["O", 0.1524, 0.2308, 0.748], ["O", 0.496, 0.9924, 0.9602], ["Ti", 0.1086, 0.058, 0.823], ["In", 0.3198, 0.9893, 0.6595], ["Ti", 0.1498, 0.3405, 0.7154], ["In", 0.9718, 0.1572, 0.661], ["Ti", 0.7337, 0.8279, 0.7648], ["O", 0.5842, 0.5959, 0.8569], ["In", 0.3022, 0.3302, 0.7805], ["O", 0.7587, 0.1357, 0.8466], ["O", 0.3884, 0.871, 0.69], ["O", 0.0736, 0.9235, 0.7996], ["Ti", 0.662, 0.5122, 0.9331], ["Ti", 0.4079, 0.0128, 0.7194], ["O", 0.1437, 0.7586, 0.8462], ["In", 0.2107, 0.8908, 0.8807], ["O", 0.6417, 0.8738, 0.8696], ["O", 0.9745, 0.9868, 0.6404], ["O", 0.6564, 0.3104, 0.6384], ["O", 0.5737, 0.2452, 0.8549], ["In", 0.689, 0.9994, 0.9351], ["O", 0.8304, 0.1747, 0.9601], ["O", 0.4009, 0.6675, 0.8537], ["O", 0.357, 0.9384, 0.7965], ["In", 0.0387, 0.4912, 0.7636], ["O", 0.6692, 0.1611, 0.9135], ["O", 0.0738, 0.1515, 0.6971], ["Ti", 0.8514, 0.6385, 0.728]]}, "structure_after_r2scan": {"lattice_angstrom": [[9.567, 5.524, 0.0], [-9.567, 5.524, 0.0], [0.0, 0.0, 46.78]], "sites_fractional": [["Ga", 0.9968, 0.4997, 0.5988], ["Ga", 0.1645, 0.8304, 0.5981], ["Ga", 0.9949, 0.9967, 0.6005], ["Ga", 0.165, 0.3327, 0.5992], ["Ga", 0.3288, 0.6614, 0.6013], ["Ga", 0.3306, 0.1662, 0.5995], ["Ga", 0.5039, 0.4999, 0.6004], ["Ga", 0.6607, 0.8304, 0.6018], ["Ga", 0.4993, 0.9969, 0.5999], ["Ga", 0.662, 0.3283, 0.5984], ["Ga", 0.8312, 0.6653, 0.5979], ["Ga", 0.8294, 0.1667, 0.599], ["N", 0.1653, 0.6641, 0.5855], ["N", 0.3339, 0.0003, 0.5864], ["N", 0.162, 0.1639, 0.5863], ["N", 0.3346, 0.4978, 0.5867], ["N", 0.4944, 0.8288, 0.5867], ["N", 0.4975, 0.3312, 0.5855], ["N", 0.6648, 0.6684, 0.5861], ["N", 0.8279, 0.9976, 0.587], ["N", 0.6631, 0.1628, 0.5853], ["N", 0.8291, 0.4963, 0.5855], ["N", 0.9982, 0.8335, 0.5855], ["N", 0.9981, 0.3321, 0.5859], ["Ga", 0.1672, 0.6663, 0.5442], ["Ga", 0.3341, 0.0006, 0.5445], ["Ga", 0.1659, 0.1662, 0.5445], ["Ga", 0.334, 0.5001, 0.5448], ["Ga", 0.4991, 0.8324, 0.5449], ["Ga", 0.4995, 0.3333, 0.5442], ["Ga", 0.6659, 0.6672, 0.5445], ["Ga", 0.8323, 0.9991, 0.5449], ["Ga", 0.6661, 0.1659, 0.544], ["Ga", 0.833, 0.4995, 0.544], ["Ga", 0.9999, 0.8339, 0.5441], ["Ga", 0.9999, 0.3332, 0.5442], ["N", 0.0, 0.5, 0.5306], ["N", 0.1667, 0.8333, 0.5306], ["N", 0.0, 0.0, 0.5306], ["N", 0.1667, 0.3333, 0.5306], ["N", 0.3333, 0.6667, 0.5306], ["N", 0.3333, 0.1667, 0.5306], ["N", 0.5, 0.5, 0.5306], ["N", 0.6667, 0.8333, 0.5306], ["N", 0.5, 0.0, 0.5306], ["N", 0.6667, 0.3333, 0.5306], ["N", 0.8333, 0.6667, 0.5306], ["N", 0.8333, 0.1667, 0.5306], ["Ga", 0.0, 0.5, 0.4887], ["Ga", 0.1667, 0.8333, 0.4887], ["Ga", 0.0, 0.0, 0.4887], ["Ga", 0.1667, 0.3333, 0.4887], ["Ga", 0.3333, 0.6667, 0.4887], ["Ga", 0.3333, 0.1667, 0.4887], ["Ga", 0.5, 0.5, 0.4887], ["Ga", 0.6667, 0.8333, 0.4887], ["Ga", 0.5, 0.0, 0.4887], ["Ga", 0.6667, 0.3333, 0.4887], ["Ga", 0.8333, 0.6667, 0.4887], ["Ga", 0.8333, 0.1667, 0.4887], ["N", 0.1667, 0.6667, 0.4751], ["N", 0.3333, 1.0, 0.4751], ["N", 0.1667, 0.1667, 0.4751], ["N", 0.3333, 0.5, 0.4751], ["N", 0.5, 0.8333, 0.4751], ["N", 0.5, 0.3333, 0.4751], ["N", 0.6667, 0.6667, 0.4751], ["N", 0.8333, 1.0, 0.4751], ["N", 0.6667, 0.1667, 0.4751], ["N", 0.8333, 0.5, 0.4751], ["N", 0.0, 0.8333, 0.4751], ["N", 1.0, 0.3333, 0.4751], ["Ga", 0.1667, 0.6667, 0.4332], ["Ga", 0.3333, 1.0, 0.4332], ["Ga", 0.1667, 0.1667, 0.4332], ["Ga", 0.3333, 0.5, 0.4332], ["Ga", 0.5, 0.8333, 0.4332], ["Ga", 0.5, 0.3333, 0.4332], ["Ga", 0.6667, 0.6667, 0.4332], ["Ga", 0.8333, 1.0, 0.4332], ["Ga", 0.6667, 0.1667, 0.4332], ["Ga", 0.8333, 0.5, 0.4332], ["Ga", 0.0, 0.8333, 0.4332], ["Ga", 1.0, 0.3333, 0.4332], ["N", 0.0, 0.5, 0.4195], ["N", 0.1667, 0.8333, 0.4195], ["N", 0.0, 0.0, 0.4195], ["N", 0.1667, 0.3333, 0.4195], ["N", 0.3333, 0.6667, 0.4195], ["N", 0.3333, 0.1667, 0.4195], ["N", 0.5, 0.5, 0.4195], ["N", 0.6667, 0.8333, 0.4195], ["N", 0.5, 0.0, 0.4195], ["N", 0.6667, 0.3333, 0.4195], ["N", 0.8333, 0.6667, 0.4195], ["N", 0.8333, 0.1667, 0.4195], ["Ga", 0.0, 0.5, 0.3777], ["Ga", 0.1667, 0.8333, 0.3777], ["Ga", 0.0, 0.0, 0.3777], ["Ga", 0.1667, 0.3333, 0.3777], ["Ga", 0.3333, 0.6667, 0.3777], ["Ga", 0.3333, 0.1667, 0.3777], ["Ga", 0.5, 0.5, 0.3777], ["Ga", 0.6667, 0.8333, 0.3777], ["Ga", 0.5, 0.0, 0.3777], ["Ga", 0.6667, 0.3333, 0.3777], ["Ga", 0.8333, 0.6667, 0.3777], ["Ga", 0.8333, 0.1667, 0.3777], ["N", 0.1667, 0.6667, 0.364], ["N", 0.3333, 1.0, 0.364], ["N", 0.1667, 0.1667, 0.364], ["N", 0.3333, 0.5, 0.364], ["N", 0.5, 0.8333, 0.364], ["N", 0.5, 0.3333, 0.364], ["N", 0.6667, 0.6667, 0.364], ["N", 0.8333, 1.0, 0.364], ["N", 0.6667, 0.1667, 0.364], ["N", 0.8333, 0.5, 0.364], ["N", 0.0, 0.8333, 0.364], ["N", 1.0, 0.3333, 0.364], ["H", 0.3333, 1.0, 0.3422], ["H", 0.1667, 0.1667, 0.3422], ["H", 0.3333, 0.5, 0.3422], ["H", 0.5, 0.8333, 0.3422], ["H", 0.6667, 0.6667, 0.3422], ["H", 0.6667, 0.1667, 0.3422], ["H", 0.8333, 0.5, 0.3422], ["H", 0.0, 0.8333, 0.3422], ["H", 1.0, 0.3333, 0.3422], ["Ga", 0.0022, 0.5038, 0.9996], ["Ga", 0.171, 0.8344, 0.9986], ["Ga", 0.0007, 0.9995, 0.0013], ["Ga", 0.1709, 0.338, 0.0009], ["Ga", 0.3355, 0.673, 0.0014], ["Ga", 0.3363, 0.1686, 0.0001], ["Ga", 0.5074, 0.5019, 0.0018], ["Ga", 0.6707, 0.8365, 0.0005], ["Ga", 0.5023, 0.0014, 0.0003], ["Ga", 0.6694, 0.3358, 0.9993], ["Ga", 0.8366, 0.6677, 1.0], ["Ga", 0.837, 0.1697, 0.9994], ["N", 0.1678, 0.6683, 0.0142], ["N", 0.3351, 0.0013, 0.0134], ["N", 0.1692, 0.1689, 0.0136], ["N", 0.3395, 0.5055, 0.0135], ["N", 0.5044, 0.8369, 0.0142], ["N", 0.5027, 0.3334, 0.0141], ["N", 0.6723, 0.6706, 0.0141], ["N", 0.8364, 0.004, 0.0142], ["N", 0.6688, 0.169, 0.0132], ["N", 0.8338, 0.5011, 0.0138], ["N", 0.004, 0.8329, 0.0134], ["N", 0.0033, 0.337, 0.0133], ["Ga", 0.1662, 0.6669, 0.0555], ["Ga", 0.3332, 0.9997, 0.0552], ["Ga", 0.1672, 0.167, 0.0554], ["Ga", 0.3342, 0.5009, 0.0555], ["Ga", 0.5009, 0.8341, 0.0557], ["Ga", 0.5006, 0.3329, 0.0556], ["Ga", 0.668, 0.6677, 0.0556], ["Ga", 0.8336, 0.0009, 0.0556], ["Ga", 0.667, 0.1672, 0.0551], ["Ga", 0.8332, 0.5, 0.0553], ["Ga", 0.0008, 0.8328, 0.0552], ["Ga", 0.0, 0.3338, 0.0551], ["N", 0.0, 0.5, 0.0692], ["N", 0.1667, 0.8333, 0.0692], ["N", 0.0, 0.0, 0.0692], ["N", 0.1667, 0.3333, 0.0692], ["N", 0.3333, 0.6667, 0.0692], ["N", 0.3333, 0.1667, 0.0692], ["N", 0.5, 0.5, 0.0692], ["N", 0.6667, 0.8333, 0.0692], ["N", 0.5, 0.0, 0.0692], ["N", 0.6667, 0.3333, 0.0692], ["N", 0.8333, 0.6667, 0.0692], ["N", 0.8333, 0.1667, 0.0692], ["Ga", 0.0, 0.5, 0.111], ["Ga", 0.1667, 0.8333, 0.111], ["Ga", 0.0, 0.0, 0.111], ["Ga", 0.1667, 0.3333, 0.111], ["Ga", 0.3333, 0.6667, 0.111], ["Ga", 0.3333, 0.1667, 0.111], ["Ga", 0.5, 0.5, 0.111], ["Ga", 0.6667, 0.8333, 0.111], ["Ga", 0.5, 0.0, 0.111], ["Ga", 0.6667, 0.3333, 0.111], ["Ga", 0.8333, 0.6667, 0.111], ["Ga", 0.8333, 0.1667, 0.111], ["N", 0.1667, 0.6667, 0.1247], ["N", 0.3333, 1.0, 0.1247], ["N", 0.1667, 0.1667, 0.1247], ["N", 0.3333, 0.5, 0.1247], ["N", 0.5, 0.8333, 0.1247], ["N", 0.5, 0.3333, 0.1247], ["N", 0.6667, 0.6667, 0.1247], ["N", 0.8333, 1.0, 0.1247], ["N", 0.6667, 0.1667, 0.1247], ["N", 0.8333, 0.5, 0.1247], ["N", 0.0, 0.8333, 0.1247], ["N", 1.0, 0.3333, 0.1247], ["Ga", 0.1667, 0.6667, 0.1666], ["Ga", 0.3333, 1.0, 0.1666], ["Ga", 0.1667, 0.1667, 0.1666], ["Ga", 0.3333, 0.5, 0.1666], ["Ga", 0.5, 0.8333, 0.1666], ["Ga", 0.5, 0.3333, 0.1666], ["Ga", 0.6667, 0.6667, 0.1666], ["Ga", 0.8333, 1.0, 0.1666], ["Ga", 0.6667, 0.1667, 0.1666], ["Ga", 0.8333, 0.5, 0.1666], ["Ga", 0.0, 0.8333, 0.1666], ["Ga", 1.0, 0.3333, 0.1666], ["N", 0.0, 0.5, 0.1802], ["N", 0.1667, 0.8333, 0.1802], ["N", 0.0, 0.0, 0.1802], ["N", 0.1667, 0.3333, 0.1802], ["N", 0.3333, 0.6667, 0.1802], ["N", 0.3333, 0.1667, 0.1802], ["N", 0.5, 0.5, 0.1802], ["N", 0.6667, 0.8333, 0.1802], ["N", 0.5, 0.0, 0.1802], ["N", 0.6667, 0.3333, 0.1802], ["N", 0.8333, 0.6667, 0.1802], ["N", 0.8333, 0.1667, 0.1802], ["Ga", 0.0, 0.5, 0.2221], ["Ga", 0.1667, 0.8333, 0.2221], ["Ga", 0.0, 0.0, 0.2221], ["Ga", 0.1667, 0.3333, 0.2221], ["Ga", 0.3333, 0.6667, 0.2221], ["Ga", 0.3333, 0.1667, 0.2221], ["Ga", 0.5, 0.5, 0.2221], ["Ga", 0.6667, 0.8333, 0.2221], ["Ga", 0.5, 0.0, 0.2221], ["Ga", 0.6667, 0.3333, 0.2221], ["Ga", 0.8333, 0.6667, 0.2221], ["Ga", 0.8333, 0.1667, 0.2221], ["N", 0.1667, 0.6667, 0.2358], ["N", 0.3333, 1.0, 0.2358], ["N", 0.1667, 0.1667, 0.2358], ["N", 0.3333, 0.5, 0.2358], ["N", 0.5, 0.8333, 0.2358], ["N", 0.5, 0.3333, 0.2358], ["N", 0.6667, 0.6667, 0.2358], ["N", 0.8333, 1.0, 0.2358], ["N", 0.6667, 0.1667, 0.2358], ["N", 0.8333, 0.5, 0.2358], ["N", 0.0, 0.8333, 0.2358], ["N", 1.0, 0.3333, 0.2358], ["H", 0.3333, 1.0, 0.2576], ["H", 0.1667, 0.1667, 0.2576], ["H", 0.3333, 0.5, 0.2576], ["H", 0.5, 0.8333, 0.2576], ["H", 0.6667, 0.6667, 0.2576], ["H", 0.6667, 0.1667, 0.2576], ["H", 0.8333, 0.5, 0.2576], ["H", 0.0, 0.8333, 0.2576], ["H", 1.0, 0.3333, 0.2576], ["In", 0.1604, 0.164, 0.9426], ["In", 0.334, 0.7864, 0.8285], ["O", 0.4798, 0.7013, 0.7001], ["O", 0.6798, 0.0232, 0.6831], ["O", 0.6081, 0.181, 0.7966], ["O", 0.8659, 0.4893, 0.7431], ["O", 0.5874, 0.4672, 0.6978], ["O", 0.12, 0.5058, 0.8552], ["O", 0.5409, 0.3676, 0.9107], ["O", 0.9485, 0.0082, 0.8472], ["In", 0.7681, 0.2795, 0.7294], ["In", 0.3653, 0.5274, 0.9444], ["O", 0.7091, 0.7611, 0.8025], ["O", 0.8558, 0.9891, 0.9088], ["O", 0.5332, 0.8364, 0.8133], ["O", 0.0465, 0.3587, 0.6863], ["O", 0.8136, 0.4964, 0.8415], ["O", 0.1966, 0.3486, 0.9615], ["O", 0.5248, 0.486, 0.6393], ["Ti", 0.1698, 0.5297, 0.8907], ["O", 0.1475, 0.6705, 0.7906], ["In", 0.6009, 0.0624, 0.8751], ["O", 0.4054, 0.5174, 0.8038], ["O", 0.6559, 0.6545, 0.9134], ["O", 0.7898, 0.0419, 0.7879], ["O", 0.7587, 0.3162, 0.6872], ["Ti", 0.1397, 0.5174, 0.6594], ["O", 0.6238, 0.8214, 0.6406], ["O", 0.1931, 0.7068, 0.9078], ["Ti", 0.5147, 0.5472, 0.7185], ["In", 0.8509, 0.3438, 0.9345], ["O", 0.3234, 0.1671, 0.6392], ["O", 0.1635, 0.8349, 0.6369], ["O", 0.2937, 0.048, 0.7419], ["O", 0.6861, 0.8452, 0.9614], ["O", 0.0042, 0.9921, 0.9622], ["In", 0.9941, 0.82, 0.6605], ["O", 0.8192, 0.5155, 0.9132], ["O", 0.3052, 0.632, 0.6403], ["O", 0.1783, 0.037, 0.859], ["Ti", 0.0088, 0.0137, 0.8855], ["O", 0.9453, 0.277, 0.7456], ["O", 0.5082, 0.0029, 0.6404], ["O", 0.9192, 0.9787, 0.7509], ["O", 0.8738, 0.6555, 0.6911], ["Ti", 0.5291, 0.6999, 0.8835], ["O", 0.8356, 0.6663, 0.9595], ["O", 0.3257, 0.8277, 0.7407], ["In", 0.1033, 0.0209, 0.7252], ["O", 0.1666, 0.6336, 0.6898], ["O", 0.495, 0.8314, 0.9148], ["O", 0.8334, 0.6628, 0.6367], ["In", 0.3446, 0.3441, 0.6591], ["O", 0.1875, 0.8204, 0.9595], ["O", 0.5859, 0.0978, 0.7394], ["Ti", 0.9619, 0.145, 0.7702], ["O", 0.3484, 0.5479, 0.9021], ["Ti", 0.3136, 0.702, 0.7138], ["In", 0.1898, 0.8628, 0.7719], ["In", 0.0172, 0.5783, 0.8287], ["O", 0.6664, 0.3429, 0.9593], ["O", 0.7157, 0.682, 0.7386], ["In", 0.4363, 0.1243, 0.8244], ["O", 0.0173, 0.8583, 0.9051], ["O", 0.9442, 0.4006, 0.8014], ["O", 0.8194, 0.1754, 0.6389], ["In", 0.0145, 0.6757, 0.9338], ["O", 0.4528, 0.4499, 0.7493], ["O", 0.3189, 0.4144, 0.6982], ["Ti", 0.6701, 0.1734, 0.6622], ["Ti", 0.5449, 0.8575, 0.6702], ["O", 0.3586, 0.9887, 0.9143], ["O", 0.0175, 0.794, 0.7421], ["O", 0.3113, 0.2014, 0.8119], ["O", 0.3372, 0.1724, 0.9604], ["O", 0.1609, 0.3333, 0.6396], ["In", 0.7098, 0.4916, 0.6625], ["In", 0.8407, 0.834, 0.9362], ["O", 0.153, 0.947, 0.6886], ["Ti", 0.3536, 0.838, 0.9363], ["In", 0.5644, 0.9852, 0.7788], ["In", 0.7563, 0.9606, 0.8308], ["O", 0.5248, 0.5061, 0.9621], ["O", 0.0772, 0.1936, 0.8006], ["In", 0.4966, 0.1772, 0.9349], ["O", 0.41, 0.9668, 0.8559], ["O", 0.2072, 0.5199, 0.7363], ["In", 0.763, 0.2963, 0.825], ["O", 0.9887, 0.5105, 0.9609], ["O", 0.002, 0.5018, 0.638], ["Ti", 0.5308, 0.6557, 0.823], ["O", 0.5981, 0.8412, 0.754], ["O", 0.1378, 0.1744, 0.9004], ["O", 0.4828, 0.1339, 0.6889], ["O", 0.3429, 0.6861, 0.9618], ["In", 0.6622, 0.4573, 0.8715], ["O", 0.0284, 0.4024, 0.9098], ["O", 0.158, 0.2315, 0.7482], ["O", 0.4957, 0.9925, 0.9603], ["Ti", 0.1174, 0.0642, 0.8235], ["In", 0.3222, 0.995, 0.6601], ["Ti", 0.145, 0.3397, 0.7161], ["In", 0.9744, 0.1581, 0.6611], ["Ti", 0.7396, 0.8278, 0.7645], ["O", 0.5923, 0.5997, 0.8573], ["In", 0.3092, 0.3315, 0.7807], ["O", 0.7672, 0.1395, 0.8477], ["O", 0.3932, 0.8731, 0.6896], ["O", 0.0842, 0.9317, 0.7996], ["Ti", 0.6602, 0.5124, 0.9338], ["Ti", 0.418, 0.0182, 0.7201], ["O", 0.1518, 0.7673, 0.8455], ["In", 0.2142, 0.8932, 0.8809], ["O", 0.6438, 0.8747, 0.87], ["O", 0.976, 0.9885, 0.6402], ["O", 0.6593, 0.3101, 0.6378], ["O", 0.5839, 0.2507, 0.8563], ["In", 0.6887, 1.0, 0.9358], ["O", 0.8325, 0.1751, 0.9602], ["O", 0.4073, 0.6668, 0.8532], ["O", 0.3679, 0.9441, 0.7971], ["In", 0.0456, 0.4954, 0.7643], ["O", 0.6699, 0.1622, 0.9141], ["O", 0.0585, 0.1479, 0.6994], ["Ti", 0.8627, 0.6469, 0.7291]]}, "definitions": "The barrier for holes is the channel's valence edge less the insulator's, and that for electrons is the insulator's conduction edge less the channel's. By our own rule, the glass's valence edge passes over one filled level for every 20 anions, which in oxides usually puts it 0.2 to 0.7 eV under the highest, and with nitrogen can put it further. Its conduction edge passes over up to as many empty levels that are spread over fewer than ten atoms.", "run_times": ["r²SCAN and HSE06 on the channel's crystal (4 atoms): 11 s on 16 vCPUs (Intel Xeon).", "melt, quench and vibrations of the glass with PET-MAD, 6 runs (108 atoms): 738 to 2,748 s each on 4 vCPUs (AMD EPYC, Intel Xeon).", "r²SCAN relaxation of the glass in the DFT code, 6 runs (108 atoms): 266 to 1,177 s each on 16 vCPUs (Intel Xeon).", "levels of the glass in the DFT code, once with HSE06 and twice with dielectric-dependent PBE0, 6 runs (108 atoms): 435 to 688 s each on 16 vCPUs (Intel Xeon).", "melt and quench of the insulator on the channel with PET-MAD, 10 runs (293 atoms): 1,231 to 5,311 s each on 16 vCPUs (AMD EPYC).", "r²SCAN relaxation of the stack in the DFT code, 10 runs (383 atoms): 418 to 805 s each on 16 vCPUs (Intel Xeon)."]}